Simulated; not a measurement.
{"step": "Ti(NH2)F3* → Ti(NH)F3* + H*", "face": "TiN(100)", "about": "Part of a network of reactions for the thermal atomic layer deposition of TiN on itself. The slab was cut from the crystal at rev-vdW-DF2's lattice (a = 4.230 Å), and is 6.4 Å thick, with its lowest 50% of atoms held and N and Ti outermost. In rev-vdW-DF2 it had the lowest surface energy of 6 endings with the film's own formula, of 6 low-index faces that aren't polar, each in its smallest cell. In rev-vdW-DF2's tests of this slab with Cl, CO and an adatom, a finer k-mesh than the energies' moved an energy of adsorption by up to 0.03 eV (1.4%), a wider cell (where the site was the same) by 0.010 eV (0.5%), and more held layers by 0.12 eV (6.2%), where the percentages are of those energies' mean size. Its low work function can bring the program's warning of density in the vacuum, but 7.5 Å more vacuum moved the energies of NH₃, NH₂ and Br by under 0.001 eV (0.1% of their binding). Vibrations are taken on a rigid slab, so by the reduced mass the stretch of a bond to one of its N, other than H's, can be a quarter or more too low.", "method": "Plane-wave PAW DFT in our DFT code. rev-vdW-DF2 made the structures and vibrations, from starts that learned potentials proposed, and r²SCAN+rVV10, optB88-vdW and RPBE are single points on those structures. optB88-vdW is close kin to rev-vdW-DF2, so their agreement shows little, and RPBE has no dispersion, so it binds large fragments too weakly. A star marks what is adsorbed. Each fragment is alone in its cell on a clean face, where a film that grows is crowded and rough. Energies are electronic, with no zero-point energy unless they say so. The slab is Ti48N48, with its lowest 48 atoms held, in a cell of 1.07 nm² by 22.5 Å, with a dipole correction. Its k-mesh is 2×2 shifted for structures and 3×3 for energies, which are extrapolated from a Gaussian smearing of 0.2 eV. Each energy had a search for lower electronic states. rev-vdW-DF2's also tested for a magnet, and the other methods have spin only where it found one. Wavenumbers are with the slab held still, so by the reduced mass the stretch of a bond to one of its atoms is too low, by up to about half where that atom is much the lighter. Reactants and products are each at their lowest found, and apart, from runs that aren't among those timed here. Atoms count as bonded within 1.22 times the sum of their covalent radii plus 0.1 Å, and hollows of different stacking aren't told apart.", "search": "The learned potential PET-MAD began 18 scans and 40 guesses with the bonds half made, and refined the lowest, which it also tried at 24 other places. Another learned potential climbed from 32 copies of the lowest tops. DFT tried 2 of the lowest paths, and a lower one may exist. Moves between sites and conformers are taken to be faster than the step. One calculator jumped between all these structures, which is the likely cause of any warning on its trajectory's energy.", "known_errors": ["Against 15 barriers of small molecules on Ru, Rh, Ir and NiAl, derived from measurements (three are those of functionals that match molecular beams, one of them RPBE), the mean absolute error was 0.41 eV (46% of the mean size) in rev-vdW-DF2, 0.50 (55%) in r²SCAN+rVV10, 0.35 (39%) in optB88-vdW and 0.16 (18%) in RPBE. On average rev-vdW-DF2 put the 7 from the gas 0.56 eV (77%) too low, the 5 splittings on the surface 0.29 eV (31%) too low and the 3 recombinations 0.28 eV (22%) too high. In rev-vdW-DF2, 29 differences between them of over 0.2 eV (0.87 on average) were 58% off, and 86% had the right sign. So rev-vdW-DF2 missed our pass mark (0.2 eV and 25%, with differences under 50% off and 85% right in sign). RPBE met it. Trends between faces are barely tested. No measured case had a halogen, a precursor or a large ligand, or was on Mo or a silicide.", "In all 26 whole reactions that were checked against tabulated enthalpies (of metal halides, carbonyls and RuO₄), all four methods put the way from the gaseous precursor to the film too far uphill, by a mean 1.6 to 1.9 eV a molecule (47% to 57% of the mean size). Their spread doesn't show this error, and how it's shared among the steps is unknown.", "A random 162 steps were searched again on PET-MAD alone, about three times as hard and from another seed. In rev-vdW-DF2 its top was over 0.1 eV lower (about 14% of a typical barrier) in 24, and that much higher in 11. Only 10 of the lower ones were converged saddles that lead to the products, and those were at most 0.5 eV lower.", "As a test of the program alone, VASP made r²SCAN+rVV10 single points on the same structures for 1099 steps of smaller fragments without spin. Its barriers differed from our DFT code's by a mean 0.004 eV (0.6% of their mean size), and by at most 0.03."], "outcome": "The top is a saddle that was converged on DFT's forces, with a negative curvature along its mode. DFT relaxations from its two sides gave the structures before and after it. Those could stop at 0.05 eV/Å, so either may be a shelf and no true minimum.", "top_above_the_reactants_eV": {"rev-vdW-DF2": 1.38, "r²SCAN+rVV10": 1.41, "optB88-vdW": 1.44, "RPBE": 1.49, "range": "0.11 eV, 8% of their mean size (0.06 eV without RPBE)"}, "reaction_energy_eV": {"rev-vdW-DF2": 0.92, "r²SCAN+rVV10": 0.75, "optB88-vdW": 0.82, "RPBE": 0.9, "range": "0.17 eV, 20% of their mean size (0.17 eV without RPBE)", "signs": "agree"}, "rates": {"about": "By transition-state theory, at kT/h over the highest in free energy of the top and the two sides, with no tunnelling, diffusion or count of equivalent paths. Where two fragments meet, a constant is per site, and is to be multiplied by both coverages. The adsorbate's atoms vibrate harmonically on a rigid slab, with imaginary modes and those under 50 cm⁻¹ raised to that, which understates the entropy of what is loosely bound.", "°C": [200, 300, 400], "forward": {"rev-vdW-DF2_zero_point_change_to_the_top_eV": -0.16, "rev-vdW-DF2_prefactor_over_the_top_at_300_°C_per_s": "3.4e+12", "log10_rate_constant_per_s": {"rev-vdW-DF2": [-0.5, 1.8, 3.4], "r²SCAN+rVV10": [-0.8, 1.6, 3.2], "optB88-vdW": [-1.1, 1.3, 3.0], "RPBE": [-1.6, 0.9, 2.6], "range": [1.1, 0.9, 0.8], "range_without_RPBE": [0.6, 0.5, 0.4]}}, "backward": {"rev-vdW-DF2_zero_point_change_to_the_top_eV": 0.03, "rev-vdW-DF2_prefactor_over_the_top_at_300_°C_per_s": "3.6e+12", "log10_rate_constant_per_s": {"rev-vdW-DF2": [7.4, 8.3, 8.9], "r²SCAN+rVV10": [5.3, 6.5, 7.4], "optB88-vdW": [5.7, 6.9, 7.7], "RPBE": [6.0, 7.1, 7.9], "range": [2.1, 1.8, 1.5], "range_without_RPBE": [2.1, 1.8, 1.5]}}}, "in_rev-vdW-DF2": {"apart": {"Ti(NH2)F3*": "Ti to 1 N and 4 Ti; F to 1 Ti (×3); N to 1 Ti", "Ti(NH)F3*": "Ti to 1 N and 4 Ti; F to 1 Ti (×3); N to 1 Ti", "H*": "H to 1 Ti"}, "along_the_path": {"before": {"eV_against_the_top_on_the_structures_mesh": -1.37, "parting_N5–H6_Å": 1.02, "bonded": "Ti to 1 N and 4 Ti; F to 1 Ti (×3); N to 1 Ti"}, "top": {"eV_against_the_top_on_the_structures_mesh": 0.0, "parting_N5–H6_Å": 1.42, "bonded": "Ti to 1 N and 4 Ti; F to 1 Ti (×3); N to 1 Ti; H to 1 N and 1 Ti"}, "after": {"eV_against_the_top_on_the_structures_mesh": -0.29, "parting_N5–H6_Å": 2.11, "bonded": "Ti to 1 N and 4 Ti; F to 1 Ti (×3); N to 1 Ti; H to 1 N"}}, "at_the_top": {"bonds_to_the_slab_Å": {"Ti1–N(s)": [1.89], "Ti1–Ti(s)": [2.9, 2.92, 2.98, 2.98], "F2–Ti(s)": [2.09], "F3–Ti(s)": [2.08], "F4–Ti(s)": [2.13], "N5–Ti(s)": [2.11], "H6–N(s)": [1.27], "H6–Ti(s)": [2.07]}, "own_bonds_Å": {"Ti1–F2": 2.02, "Ti1–F3": 1.98, "Ti1–F4": 1.96, "Ti1–N5": 1.92, "N5–H7": 1.02}, "bader_charge_e": -0.78, "bader_charges_e": {"Ti1": 2.0, "F2": -0.75, "F3": -0.74, "F4": -0.74, "N5": -1.33, "H6": 0.42, "H7": 0.35}, "work_function_eV": {"clean": 3.17, "with_it": 3.72}, "d_band_centre_of_the_bonded_atoms_when_clean_eV": 0.79, "largest_move_of_a_slab_atom_Å": 0.21, "wavenumbers_cm-1": "1431i 136 143 169 224 233 252 267 286 326 370 401 431 476 479 499 649 656 1157 1403 3416", "structure_Å": "Ti1 0.00 0.00 1.89; F2 -1.95 -0.47 2.04; F3 -0.65 1.86 2.01; F4 0.33 -1.92 2.06; N5 1.79 0.67 1.99; H6 1.70 1.83 1.18; H7 2.54 0.74 2.69; Ti(s) -2.22 -0.52 -0.03; Ti(s) -0.57 2.11 -0.06; Ti(s) 2.16 0.22 -0.04; Ti(s) 0.36 -2.25 -0.04; N(s) -0.04 -0.06 0.00; N(s) 1.61 2.46 0.08"}}, "run_times": ["a search for a fragment's poses with the learned potential PET-MAD (103 atoms): 582 s on 16 vCPUs (AMD EPYC).", "a search for a step's saddles with the learned potential PET-MAD (103 atoms): 608 s on 16 vCPUs (Intel Xeon).", "rev-vdW-DF2 search for a saddle and its ends in our DFT code, with the learned potential PET-MAD choosing the steps (103 atoms): 3,474 s on 16 vCPUs (Intel Xeon).", "rev-vdW-DF2 relaxation of a slab in our DFT code (96 atoms): 72 s on 16 vCPUs (Intel Xeon).", "rev-vdW-DF2 single point on a slab in our DFT code, with a search for lower electronic states, 3 runs (96 to 103 atoms): 50 to 1,539 s each on 16 vCPUs (AMD EPYC, Intel Xeon).", "r²SCAN+rVV10 single point on a slab in our DFT code, with a search for lower electronic states, 2 runs (96 to 103 atoms): 131 to 158 s each on 16 vCPUs (AMD EPYC).", "optB88-vdW single point on a slab in our DFT code, with a search for lower electronic states, 2 runs (96 to 103 atoms): 93 to 105 s each on 16 vCPUs (Intel Xeon).", "RPBE single point on a slab in our DFT code, with a search for lower electronic states, 2 runs (96 to 103 atoms): 47 to 62 s each on 16 vCPUs (AMD EPYC, Intel Xeon).", "searches for saddles and their ends with a learned potential, and not DFT (103 atoms): 19 s on one shared H100.", "rev-vdW-DF2 force constants of an adsorbate by finite differences in our DFT code, 2 runs (103 atoms): 302 to 457 s each on 16 vCPUs (AMD EPYC, Intel Xeon)."]}